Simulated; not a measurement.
{"formula": "RbCrCl3", "space_group": "C2/c", "property": "magnetic ground state among collinear orders", "method": {"name": "r²SCAN+U+rVV10 (U = 1 eV on Cr)", "program": "dft", "known_error": "On oxides and halides with a U in our tests, it told rightly whether a magnet has a net moment or is an antiferromagnet in 158 of 184, missed measured ordered moments by 0.3 μB on average, and gave an order to 10 of 11 that really have none. Its competing phases and elements may have used one too. Put on one zero, their energies agreed within 0.13 meV per atom in nine of ten, but about one magnetic run in fifty ended in another state."}, "notes": ["The moments are spins alone, and a site's is that within a sphere whose radius is about 0.4 of its atom's shortest bond.", "A label such as Cr1 counts that element's sites, in the structure's order.", "In our tests on five chlorides and bromides, the gap in r²SCAN with a U was up to 1.5 eV too narrow."], "caution": "Some of these results are doubtful; see the notes after them.", "structure": {"cell": {"a": 12.089, "b": 6.941, "c": 12.392, "beta": 93.18}, "sites": [["Rb", "8f", 0.166, 0.4816, 0.3712], ["Cr", "4a", 0, 0, 0], ["Cr", "4e", 0, 0.9653, 0.25], ["Cl", "8f", 0.0789, 0.2137, 0.1399], ["Cl", "8f", 0.0842, 0.2738, 0.6428], ["Cl", "8f", 0.1674, 0.0145, 0.9073]], "relaxed_in": "r²SCAN+U+rVV10 (U = 1 eV on Cr)", "starting_structure": "a calculated one from the Materials Project"}, "values": {"magnetic_order": "ferrimagnetic", "kind_of_order_is_decided_in_this_method": true, "net_moment_μB_per_formula_unit": 0.0, "site_moments_μB": {"Cr1": 3.41, "Cr2": -3.41, "Cl2": 0.03, "Cl3": -0.03}, "list_of_orders": [{"order": "spins opposed in all of the Cr1–Cr2 pairs at 3.17 Å, 2/3 of the Cr1–Cr1 pairs at 6.94 Å and half of the Cr1–Cr2 pairs at 7.32 Å", "energy_meV_per_magnetic_atom": -35}, {"order": "the ground state's order (spins opposed in all of the Cr1–Cr2 pairs at 3.17 Å, none of the Cr1–Cr1 pairs at 6.94 Å and all of the Cr1–Cr2 pairs at 7.32 Å)", "energy_meV_per_magnetic_atom": -35}, {"order": "spins opposed in all of the Cr1–Cr2 pairs at 3.17 Å, 2/3 of the Cr1–Cr1 pairs at 6.94 Å and none of the Cr1–Cr2 pairs at 7.32 Å", "energy_meV_per_magnetic_atom": -35}, {"order": "parallel spins", "energy_meV_per_magnetic_atom": 0}]}, "ground_state": {"method": "r²SCAN+U+rVV10", "program": "dft", "energy_above_hull_meV_per_atom": 0}, "notes_on_the_results": {"notes": ["By their coarse meshes of k-points, the list's energies can be several meV off.", "Its opposed Cr moments are equal, as in an antiferromagnet, and it counts as ferrimagnetic only because no symmetry relates their sites. Spins are opposed in all of the Cr1–Cr2 pairs at 3.11 Å.", "This is the lowest state found from 11 collinear starts. The list's distances and energies, per Cr, are from rougher runs with fewer k-points, on the structure relaxed from parallel spins. With the two compared states relaxed and with the full k-points, this state lies 39 meV per Cr below parallel spins. The list leaves out further states, from −18.2 up.", "The electrons with a U may settle in several states, and this is the lowest that a search found in this cell."]}}